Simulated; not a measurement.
{"material": "amorphous Hf₄₉Al₂₄Si₁₅Sc₁₂ oxynitride with 28% N", "family": "amorphous high-κ oxides", "design": {"base": "Hf", "second": "Si", "second_percent": 15, "third": "Al", "third_percent": 24, "fourth": "Sc", "fourth_percent": 12, "nitrogen": 28}, "nominal_atomic_percent": {"Al": 9.24, "Hf": 18.87, "N": 17.22, "O": 44.27, "Sc": 4.62, "Si": 5.78}, "method": "One cell of this glass, which learned potentials quenched from the melt and DFT then relaxed. One cell's values scatter about the glass's. Springs kept the hot anions from pairing. So fast a quench leaves more disorder than a real glass has, and the composition may really crystallise or unmix. VASP then calculated the cells in r²SCAN+rVV10 at one k-point, without spin. A cell counts as relaxed if no force is over 0.15 eV/Å. A learned potential proposes how the ions follow a strain or a field, and directions in which it slides are pinned. That can leave one cell's modulus a fifth too high. The moduli are Voigt's averages, an upper bound. Neighbours are counted within 1.32 times the cation's usual distance to its three nearest anions, and their means are over the cations. The mean bond length averages each kind of bond's median. The formation energy is from the elements' crystals and molecules, whose runs had their own cutoff and k-meshes, with no correction. The electrons' responses are plain r²SCAN's. The spectrum is of independent electrons on a finer mesh, with the empty bands raised by HSE06's shift. Tauc's line is fitted where α is 30,000 to 200,000 per cm, and no gap is given where it ends well below the cells' lowest transitions. The index is at 633 nm, from ε∞ in a finite field, with that spectrum's dispersion.", "check_against_measurements": {"summary": "Against measurements on dense films and bulk glasses of oxides and oxynitrides, this method's mean error, and its root-mean-square error in a change, were: density 1% low and 5% (45 cases); Young's modulus 18% low and 21% (29 cases); index 1% high and 3% (34 cases); dielectric constant κ 3% low and 37% (76 cases); Tauc gap 13% low and 23% (31 cases, and 1 with no value). Over amorphous materials of all sorts, they were 1% high and 2% for 50 bond lengths, and 1% high and 13% for 53 coordination numbers. No formation energy or thermal conductivity was compared.", "properties": {"density": {"bar": "met", "least_change_taken_as_resolved": "12%"}, "Young's modulus": {"bar": "missed, with an error in a change of 21% (23% among films), against a bar of 11% and 64% for predicting no change", "least_change_taken_as_resolved": "26%"}, "refractive index": {"bar": "missed, with an error in a change of 4.1% among films, against a bar of 3.5% and 19% for predicting no change", "least_change_taken_as_resolved": "7%"}, "dielectric constant κ": {"bar": "missed, with an error in a change of 37% (45% among films), against a bar of 15% and 90% for predicting no change", "least_change_taken_as_resolved": "57%"}, "Tauc gap": {"bar": "missed, with an error in a change of 23%, against a bar of 9% and 39% for predicting no change", "least_change_taken_as_resolved": "26%"}, "mean bond length": {"bar": "missed, with an error in a change of 2.7% among films, against a bar of 2% and 22% for predicting no change", "least_change_taken_as_resolved": "4%"}, "mean coordination number": {"bar": "missed, with an error in a change of 13% (15% among films), against a bar of 10% and 69% for predicting no change", "least_change_taken_as_resolved": "17%"}}}, "atoms_in_the_cell": {"Al": 9, "Hf": 19, "N": 18, "O": 44, "Sc": 5, "Si": 6}, "density_g_per_cm3": 6.82, "youngs_modulus_gpa": 168.017, "mean_coordination": 5.256, "mean_bond_length_angstrom": 2.017, "formation_energy_ev_per_atom": -2.903, "static_dielectric_constant": 14.928, "refractive_index": 2.117, "tauc_gap_ev": 3.981, "bulk_modulus_gpa": 133.634, "shear_modulus_gpa": 65.1, "electronic_dielectric_constant": 4.312, "hse06_gap_between_levels_at_gamma_ev": 4.264, "failures": [], "structure_from_the_learned_potential": {"cubic_cell_side_angstrom": 10.674, "positions_angstrom": {"Al": [[1.777, 0.536, 9.808], [5.479, 10.017, 4.374], [0.069, 10.436, 8.017], [4.376, 1.633, 5.632], [7.408, 5.061, 0.228], [5.596, 8.684, 7.537], [4.353, 6.455, 8.308], [4.463, 7.914, 2.164], [2.505, 6.154, 2.245]], "Hf": [[2.408, 9.355, 6.74], [9.353, 2.654, 9.122], [0.86, 5.904, 8.21], [10.529, 0.752, 4.898], [4.604, 0.712, 8.809], [7.122, 0.852, 6.668], [6.728, 2.287, 0.79], [0.476, 6.612, 4.993], [8.109, 8.841, 5.426], [9.575, 7.196, 0.081], [0.11, 8.73, 2.639], [4.006, 3.979, 10.544], [8.484, 6.287, 3.331], [5.949, 5.891, 5.573], [9.093, 3.928, 5.93], [1.421, 2.455, 7.221], [7.455, 9.377, 1.803], [9.992, 1.281, 1.466], [6.392, 3.461, 8.194]], "N": [[9.807, 8.03, 4.43], [5.967, 1.153, 4.66], [8.74, 0.114, 5.533], [6.582, 0.057, 8.637], [9.837, 5.036, 4.172], [10.616, 2.683, 5.637], [2.81, 2.542, 5.637], [5.285, 1.987, 7.23], [4.216, 9.582, 2.968], [8.169, 2.519, 7.457], [7.61, 3.52, 9.941], [1.012, 0.2, 6.514], [6.09, 7.872, 1.31], [4.881, 2.141, 10.521], [7.9, 8.899, 10.398], [3.963, 9.665, 7.884], [4.861, 7.104, 6.666], [5.194, 7.821, 9.3]], "O": [[5.879, 4.564, 0.889], [6.591, 5.688, 3.537], [1.033, 4.84, 1.918], [6.079, 9.656, 6.031], [9.991, 7.246, 8.723], [7.558, 3.292, 4.757], [2.031, 3.785, 10.262], [8.674, 5.549, 1.311], [7.499, 8.284, 7.393], [1.427, 9.608, 8.835], [3.056, 1.24, 2.854], [9.12, 10.154, 8.327], [4.527, 4.481, 5.103], [0.17, 1.863, 3.127], [9.379, 10.279, 2.379], [3.373, 10.473, 10.502], [8.927, 7.841, 2.031], [5.733, 2.785, 2.648], [0.882, 0.545, 0.633], [6.296, 0.306, 1.317], [3.569, 10.561, 5.22], [6.933, 9.08, 3.761], [2.702, 1.593, 8.629], [1.345, 7.178, 3.196], [0.259, 1.332, 8.839], [0.022, 3.874, 8.234], [0.392, 8.255, 0.713], [8.023, 1.997, 2.487], [7.791, 6.744, 5.391], [7.074, 4.994, 7.078], [4.817, 4.795, 8.845], [0.229, 5.604, 10.243], [1.359, 10.04, 3.77], [4.054, 6.551, 3.213], [8.497, 0.979, 10.45], [10.036, 5.741, 6.67], [2.263, 4.596, 7.071], [3.115, 7.479, 1.037], [1.995, 4.997, 4.543], [1.449, 7.507, 6.569], [10.26, 3.134, 0.419], [2.657, 6.702, 8.874], [7.48, 6.455, 9.806], [3.439, 4.684, 1.631]], "Sc": [[5.017, 4.75, 2.825], [8.362, 6.624, 7.692], [4.277, 0.603, 1.433], [3.098, 8.449, 9.909], [0.635, 3.713, 3.696]], "Si": [[2.928, 10.519, 3.642], [7.985, 10.305, 9.446], [6.893, 2.251, 3.712], [2.973, 4.213, 5.608], [0.743, 4.303, 0.42], [6.496, 7.799, 10.344]]}}, "structure_relaxed_by_dft": {"cubic_cell_side_angstrom": 10.666, "positions_angstrom": {"Al": [[1.761, 0.52, 9.793], [5.47, 10.011, 4.385], [0.053, 10.429, 7.979], [4.378, 1.648, 5.63], [7.406, 5.054, 0.226], [5.586, 8.653, 7.523], [4.343, 6.438, 8.302], [4.491, 7.9, 2.179], [2.51, 6.156, 2.266]], "Hf": [[2.402, 9.346, 6.758], [9.354, 2.634, 9.11], [0.85, 5.902, 8.194], [10.512, 0.754, 4.872], [4.587, 0.712, 8.815], [7.137, 0.836, 6.702], [6.725, 2.28, 0.789], [0.48, 6.601, 4.99], [8.096, 8.83, 5.409], [9.57, 7.186, 0.071], [0.127, 8.725, 2.607], [4.005, 3.989, 10.536], [8.487, 6.289, 3.314], [5.953, 5.879, 5.549], [9.069, 3.943, 5.915], [1.409, 2.457, 7.213], [7.47, 9.383, 1.815], [9.984, 1.294, 1.461], [6.399, 3.458, 8.184]], "N": [[9.784, 8.001, 4.394], [5.969, 1.145, 4.665], [8.726, 0.11, 5.511], [6.566, 0.102, 8.677], [9.833, 5.033, 4.162], [10.594, 2.687, 5.627], [2.8, 2.547, 5.627], [5.284, 1.978, 7.23], [4.21, 9.569, 2.984], [8.165, 2.525, 7.44], [7.611, 3.51, 9.927], [1.005, 0.212, 6.486], [6.114, 7.85, 1.319], [4.857, 2.139, 10.539], [7.906, 8.89, 10.389], [3.962, 9.634, 7.902], [4.861, 7.076, 6.662], [5.191, 7.804, 9.293]], "O": [[5.88, 4.54, 0.885], [6.594, 5.69, 3.521], [1.034, 4.853, 1.922], [6.07, 9.639, 6.034], [9.976, 7.256, 8.702], [7.522, 3.324, 4.735], [2.034, 3.784, 10.26], [8.674, 5.544, 1.305], [7.497, 8.309, 7.401], [1.422, 9.606, 8.794], [3.054, 1.236, 2.876], [9.078, 10.224, 8.294], [4.536, 4.463, 5.114], [0.189, 1.871, 3.11], [9.38, 10.28, 2.39], [3.355, 10.452, 10.498], [8.952, 7.845, 2.002], [5.705, 2.761, 2.642], [0.873, 0.522, 0.63], [6.283, 0.292, 1.323], [3.568, 10.553, 5.238], [6.908, 9.065, 3.749], [2.691, 1.587, 8.623], [1.357, 7.192, 3.202], [0.262, 1.319, 8.826], [0.019, 3.867, 8.222], [0.429, 8.224, 0.685], [8.011, 2.002, 2.484], [7.791, 6.741, 5.398], [7.081, 4.984, 7.063], [4.821, 4.784, 8.833], [0.216, 5.594, 10.221], [1.355, 10.026, 3.768], [4.066, 6.546, 3.239], [8.499, 0.977, 10.465], [10.022, 5.738, 6.662], [2.247, 4.607, 7.058], [3.138, 7.469, 1.052], [2.007, 5.012, 4.532], [1.426, 7.505, 6.581], [10.254, 3.132, 0.416], [2.652, 6.683, 8.88], [7.486, 6.448, 9.792], [3.442, 4.695, 1.637]], "Sc": [[5.026, 4.739, 2.819], [8.341, 6.632, 7.677], [4.263, 0.63, 1.434], [3.085, 8.432, 9.92], [0.65, 3.701, 3.709]], "Si": [[2.927, 10.499, 3.66], [7.971, 10.307, 9.46], [6.873, 2.246, 3.71], [2.974, 4.215, 5.605], [0.74, 4.308, 0.424], [6.496, 7.789, 10.339]]}}, "run_times": ["melt and quench on the learned potential PET-MAD-S 1.6 (with VASP's single points, to correct its pressure), 6 runs (99 to 104 atoms): 7,263 to 8,139 s each on 4 vCPUs (AMD EPYC).", "r²SCAN+rVV10 relaxation in VASP, 6 runs (99 to 104 atoms): 390 to 2,271 s each on 16 vCPUs (AMD EPYC, Intel Xeon).", "r²SCAN response to a field in VASP, 4 runs (99 to 101 atoms): 1,252 to 2,472 s each on 16 vCPUs (AMD EPYC, Intel Xeon).", "r²SCAN+rVV10 force constants in VASP, 4 runs (99 to 101 atoms): 479 to 1,151 s each on 16 vCPUs (AMD EPYC).", "r²SCAN+rVV10 elastic constants in VASP, 6 runs (99 to 104 atoms): 941 to 1,396 s each on 16 vCPUs (AMD EPYC, Intel Xeon).", "HSE06 levels in VASP, 4 runs (99 to 101 atoms): 167 to 349 s each on 16 vCPUs (AMD EPYC).", "r²SCAN optical spectrum in VASP, 4 runs (99 to 101 atoms): 553 to 925 s each on 16 vCPUs (AMD EPYC, Intel Xeon)."]}